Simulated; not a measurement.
{"formula": "CuIrO4", "space_group": "Cmmm", "property": "magnetic moments under pressure", "method": {"name": "r²SCAN, from cells of slightly less and more volume with the shape and atoms relaxed, at 0 K", "program": "dft", "known_error": "In our tests of r²SCAN on three strongly magnetic metals, the net moment's fall with pressure was within 12% of the measured one in two of them, but three times too small in YFe₂, and in 29 crystals whose d ln m/d ln V was 1 or more, another meta-GGA found no magnetic order in half, and typically differed by a factor of two in the rest."}, "notes": ["The values leave out spin–orbit coupling.", "The remaining notes are on the crystal's structure and ground state.", "r²SCAN binds monovalent Cu in oxides too weakly against divalent Cu and the metal, by about 0.1 eV for each Cu atom in our test against measurement. So it makes Cu₂O unstable against CuO and Cu, though the real one is stable.", "Without a U, r²SCAN can turn an insulating oxide or halide with moments into a metal.", "The magnetic orders were compared without spin–orbit coupling, which is strong on Ir, and can change which is lowest.", "r²SCAN can give a metal moments that are too large, or that the real one lacks, and can choose the wrong order."], "structure": {"cell": {"a": 6.246, "b": 6.329, "c": 3.103}, "sites": [["Cu", "2a", 0, 0, 0], ["Ir", "2c", 0.5, 0, 0.5], ["O", "4h", 0.203, 0, 0.5], ["O", "4i", 0, 0.3064, 0]], "relaxed_in": "r²SCAN", "starting_structure": "a calculated one, made by putting other elements into a structure from the Materials Project or the Crystallography Open Database and relaxing it with the learned potential PET-OMat"}, "values": {"log_moment_slope_with_log_volume": -0.21, "hydrostatic_bulk_modulus_GPa": 206}, "ground_state": {"method": "r²SCAN", "program": "dft", "energy_above_hull_meV_per_atom": 21, "magnetic_order": "antiferromagnetic"}, "notes_on_the_results": {"notes": ["With 2% less and more volume (steps of 0.02 in ln V), and the shape and atoms relaxed, in the same magnetic order, the pressure changes by +4.37 and −3.88 GPa, which is a bulk modulus of 206 GPa. Each 1% of volume changes a by 0.36%, b by 0.46% and c by 0.18%.", "The integral of the spin density's size, which is 0.32 μB per atom, changes by +0.18% when squeezed and by −0.67% when stretched, so d ln m/d ln V is −0.21.", "The remaining notes are on the crystal's structure and ground state.", "Another structure of this formula, one from Alexandria in space group I4_1md, lies 9 meV per atom below the crystal."]}, "run_times": {"this_property": ["r²SCAN relaxation in a fixed cell, 8 runs (12 atoms, 720 k-points, spin-polarised): from 13 s (1 step) to 28 s (4 steps) on 16 vCPUs (AMD EPYC), summing to 2.8 min."]}}